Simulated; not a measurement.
{"formula": "BiSbTe3", "space_group": "P2/m", "property": "point defect", "of": {"defect": "Mn on Sb's site"}, "method": {"name": "HSE06 supercell at one k-point, with the atoms relaxed from where r²SCAN+rVV10 left them after a search in PBEsol, and corrected for its size, with r²SCAN+rVV10's changes of energy in a larger supercell of 100 atoms", "program": "VASP 6.6.1, with our DFT code for the band gap and the permittivities, and pydefect 0.10.1 for the correction", "known_error": "Twelve levels of V to Ni in five semiconductors, none an oxide or halide, lay 0.2 eV too near the valence band on average and up to 0.75; those tests had no larger supercell and no relaxation in the hybrid."}, "notes": ["Where Mn has a partly filled d or f shell, its levels are less sure, since its starting structures and spins are r²SCAN's, and a hybrid too can misplace such a shell.", "Only the nearest neighbours are listed, so longer bonds may be left out.", "The remaining notes are on the crystal's structure and ground state.", "The ground state's two gaps alone don't show whether spin–orbit coupling has inverted the bands.", "Without spin–orbit coupling, the gap in r²SCAN+rVV10 of a compound of Pb, Bi or Po can be far wider than the real one, as it is in PbTe and Bi₂Te₃.", "With spin–orbit coupling a gap in r²SCAN+rVV10 is usually too narrow, unless the bands are inverted, so it needn't be nearer the real one than the gap without."], "caution": "Some of these results are doubtful; see the notes after them.", "structure": {"cell": {"a": 7.521, "b": 4.338, "c": 10.715, "beta": 103.49}, "sites": [["Bi", "2m", 0.3964, 0, 0.1946], ["Sb", "2n", 0.1015, 0.5, 0.8087], ["Te", "1a", 0, 0, 0], ["Te", "1e", 0.5, 0.5, 0], ["Te", "2m", 0.207, 0, 0.6467], ["Te", "2n", 0.2762, 0.5, 0.3593]], "relaxed_in": "r²SCAN+rVV10", "starting_structure": "an ordered model of a disordered alloy, made by putting other elements into a structure from the Materials Project or the Crystallography Open Database and relaxing it with the learned potential PET-OMat"}, "values": {"host_band_gap_eV": 0.64, "stable_charges": [0, -1], "further_charges_may_be_stable": true, "transition_levels": [{"charges": "0/-1", "above_valence_band_eV": null, "below_conduction_band_eV": null}]}, "ground_state": {"method": "r²SCAN+rVV10", "program": "our DFT code", "energy_above_hull_meV_per_atom": 0, "magnetic_order": "none"}, "notes_on_the_results": {"notes": ["Charges from +4 to −2 were calculated, in a supercell of 50 atoms whose images lie 11.5 Å apart. There, at one mean-value k-point, away from Γ, VASP relaxed 58 defect structures with PBEsol, and then, with r²SCAN+rVV10, the best at each charge that the defect held. A relaxation stops, often at its first step in the second functional, once it is predicted to gain under 4 meV more in the first or 8 meV in the second, and that gain is counted. One that runs out of steps may have up to 50 meV left. The size correction (after Kumagai and Oba) uses a static permittivity of 23 to 154 by axis, from our DFT code's perturbation theory with r²SCAN. That functional gives this crystal a direct gap of only 0.49 eV, so the permittivity is a rough one, from a coarse k-mesh that avoids the points of high symmetry.", "VASP then relaxed the perfect cell and five of the defect's structures in HSE06, on the same lattice but without dispersion forces. The perfect cell's atoms moved by up to 0.06 Å, which gained 0.09 eV, and the defect's structures were given the same moves beforehand. The valence-band top is the perfect cell's highest level, moved by r²SCAN's step from its k-point to the true top. The gap of 0.64 eV is HSE06's by our DFT code on r²SCAN's structure, plus the 0.01 eV by which relaxing widened it at the cell's k-point. These values leave out spin–orbit coupling, which narrows the ground state's gap by 0.37 eV.", "With r²SCAN+rVV10, VASP also relaxed the states that are stable or nearly so in a larger supercell, of 100 atoms whose images lie 15.1 Å apart, and corrected them likewise. That changed their energies by +0.18 eV at 0 and +0.05 eV at −1. HSE06 wasn't run in that cell, and its energies at those charges are given the same changes.", "As the Fermi level rises through the gap, the defect's charge goes from 0 to −1. (0/−1) isn't settled: at a charge of 0, a further hole may well be held like the one before it, but this method can't show by how much. It isn't known whether the defect can turn positive.", "Counting from the valence-band top, the study from r²SCAN+rVV10's energies, in HSE06's gap of 0.63 eV on r²SCAN's structure, has (0/−1) not settled.", "At a charge of −1, with five unpaired electrons and 97% of the atoms' spin on one Mn, it has 6 Te at 2.93 to 3.16 Å, where Sb had 6 Te at 2.95 to 3.19 Å.", "In HSE06 some of the charge is in a band at a charge of +4, +2 and 0, so those are left out.", "The defect's own relaxation in HSE06 gained 0.03 eV at −1 and 0.09 eV at −2.", "These further numbers aren't settled. A state at a charge of 0 isn't counted, since some of the charge is in a band. If it is counted, then by HSE06's own states, at +4, +2, 0, −1 and −2, (0/−1) lies 0.23 eV inside the valence band. The energy of so spread a hole depends on the cell. At its one k-point, the perfect crystal's highest filled level lies 0.21 eV below the valence-band top, and the hole gains up to 0.08 eV by exchange with itself."]}, "run_times": {"this_property": ["Our DFT code, r²SCAN single point, 2 runs (10 atoms): 9 s (30 k-points) and 19 s (120 k-points) on 4 vCPUs (AMD EPYC).", "Our DFT code, r²SCAN single point with band energies (10 atoms, 72 k-points, bands at 124 k-points): 15 s on 16 vCPUs (AMD EPYC).", "Our DFT code, r²SCAN single point with band energies, 3 runs (10 atoms): from 14 s (70 k-points, bands at 4 k-points) to 20 s (72 k-points, bands at 33 k-points) on 4 vCPUs (AMD EPYC), summing to 49 s.", "Our DFT code, HSE06 single point with band energies (10 atoms, 50 k-points, bands at 7 k-points): 4.8 min on 16 vCPUs (AMD EPYC).", "Our DFT code, r²SCAN DFPT permittivity and Born charges with their ground state (10 atoms, 30 k-points): 2.0 min on 16 vCPUs (AMD EPYC).", "Our DFT code, r²SCAN DFPT Γ-point phonons with their ground state (10 atoms, 30 k-points): 6.3 min on 16 vCPUs (AMD EPYC).", "pydefect, finite-size charge corrections, 55 runs: 2 to 4 s each on 4 vCPUs, summing to 2.6 min.", "Its runs, timed or not, include those on the perfect crystal, and the semilocal search for the defect's structures."]}}